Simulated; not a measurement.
{"formula": "CuGaSiSe4", "space_group": "I-4", "property": "lattice thermal conductivity", "of": {"temperature_K": 600}, "method": {"name": "the phonons' Boltzmann equation with three-phonon, four-phonon and isotope scattering, and wave-like tunnelling between branches, on forces from r²SCAN", "program": "The DFT code, phono3py 4.13 and FourPhonon 1.3, with our own scripts for the force constants", "known_error": "In our test of r²SCAN near 300 K on 44 crystals that are bonded in three dimensions, it lay typically 13% above single crystals' measured values and 50% above polycrystals', and one in ten was off by a factor of 2."}, "notes": ["The crystal is taken as perfectly ordered, and any mixing of its elements on one kind of site, as in a solid solution, would usually lower the conductivity, and greatly if their masses differ widely.", "The conductivity is a mean over directions, for the perfect lattice as it is at 0 K, whether or not that survives to this temperature.", "The force constants were fitted to the forces in 206 randomly displaced supercells, with Born charges found by perturbation theory with r²SCAN.", "The strongest bonds set the cubic forces' share, which says little of a loosely held atom.", "The carriers' medians are weighted by the heat that each mode carries, and that of the free path needn't be the product of the other two. These medians follow whichever modes still carry the heat, so more scattering can raise them.", "Branches are counted from the lowest at each wavevector.", "The phonons' mesh has 1,694 wavevectors, and a listed mode's share of the heat is that of all its equivalent wavevectors together. The modes nearest Γ also stand for the longer waves that the mesh misses, so their shares, and those of the lowest frequencies, depend on the mesh. The four-phonon rates are sampled at random, so the lifetime and share of a mode that is scattered mostly that way can be far off.", "Tunnelling between branches is in the conductivity, and is left out of the shares of the heat and of the medians.", "Wavevectors q are in the reciprocal axes of the conventional cell.", "The remaining notes are on the crystal's structure and ground state.", "r²SCAN puts Cu's and Ag's filled d levels too high, so such a compound's gap is typically 0.6 to 1.1 eV too narrow, and can close."], "structure": {"cell": {"a": 5.63, "c": 10.279}, "sites": [["Cu", "2a", 0, 0, 0], ["Ga", "2b", 0, 0, 0.5], ["Si", "2c", 0, 0.5, 0.25], ["Se", "8g", 0.2454, 0.2527, 0.1344]], "relaxed_in": "r²SCAN", "starting_structure": "a calculated one, made by putting other elements into a structure from the Materials Project or the Crystallography Open Database and relaxing it with the learned potential PET-OMat"}, "values": {"conductivity_W_per_m_K": 3.3, "conductivity_by_axis_W_per_m_K": {"a": 2.9, "b": 2.9, "c": 4.1}, "isotopically_pure_conductivity_W_per_m_K": 3.3, "conductivity_in_100_nm_grains_W_per_m_K": 2.0, "conductivity_by_axis_within_one_100_nm_grain_W_per_m_K": {"a": 1.8, "b": 1.8, "c": 2.5}, "frequency_below_which_heat_is_carried_in_100_nm_grains_cm-1": {"50%": 44, "90%": 70}, "percent_of_heat_by_the_lowest_three_branches_in_100_nm_grains": 90, "lattice_thermal_diffusivity_mm2_per_s": 1.9, "isochoric_heat_capacity_MJ_per_m3_K": 1.74, "heat_carriers": {"median_free_path_nm": 55, "median_speed_km_per_s": 2.3, "median_lifetime_ps": 22, "percent_of_heat_capacity_that_carries_half_the_heat": 0.79}, "frequency_below_which_heat_is_carried_cm-1": {"50%": 37, "90%": 59}, "percent_of_heat_by_frequency_cm-1": {"0 to 20": 18, "20 to 30": 20, "30 to 40": 19, "40 to 50": 18, "50 to 60": 16, "60 to 70": 4, "70 to 80": 1, "over 80": 5}, "percent_of_heat_by_branch": {"1": 42, "2": 31, "3": 21, "4": 1, "5": 1, "6": 1, "7 to 21": 3}, "modes_that_carry_the_most_heat": [{"branch": 1, "at": "q = (1/11, 0, 1/7)", "equivalent_wavevectors": 8, "frequency_cm-1": 13, "speed_km_per_s": 1.8, "lifetime_ps": 160, "percent_of_heat": 3.1}, {"branch": 3, "at": "q = (1/11, 0, 1/7)", "equivalent_wavevectors": 8, "frequency_cm-1": 31, "speed_km_per_s": 4.2, "lifetime_ps": 30, "percent_of_heat": 3.1}, {"branch": 3, "at": "q = (1/11, 0, 0)", "equivalent_wavevectors": 4, "frequency_cm-1": 20, "speed_km_per_s": 3.6, "lifetime_ps": 54, "percent_of_heat": 2.7}, {"branch": 1, "at": "q = (1/11, 0, 0)", "equivalent_wavevectors": 4, "frequency_cm-1": 12, "speed_km_per_s": 2.3, "lifetime_ps": 130, "percent_of_heat": 2.5}, {"branch": 3, "at": "q = (0, 0, 1/7)", "equivalent_wavevectors": 2, "frequency_cm-1": 18, "speed_km_per_s": 3.8, "lifetime_ps": 110, "percent_of_heat": 2.4}, {"branch": 2, "at": "q = (1/11, 0, 1/7)", "equivalent_wavevectors": 8, "frequency_cm-1": 19, "speed_km_per_s": 2.7, "lifetime_ps": 55, "percent_of_heat": 2.4}, {"branch": 2, "at": "q = (1/11, 0, 0)", "equivalent_wavevectors": 4, "frequency_cm-1": 15, "speed_km_per_s": 2.8, "lifetime_ps": 80, "percent_of_heat": 2.3}, {"branch": 1, "at": "q = (1/11, 1/11, 1/7)", "equivalent_wavevectors": 8, "frequency_cm-1": 18, "speed_km_per_s": 2.3, "lifetime_ps": 73, "percent_of_heat": 2.1}], "heat_capacity_weighted_anharmonic_linewidth_percent_of_frequency": 3.6, "that_linewidth_without_four_phonon_scattering_percent": 2.2, "cubic_forces_at_classical_thermal_displacements_percent_of_harmonic": 26, "four_phonon_percent_of_heat_carrying_phonons_scattering": 18, "tunnelling_percent_of_conductivity": 4}, "ground_state": {"method": "r²SCAN", "program": "dft", "energy_above_hull_meV_per_atom": 8, "magnetic_order": "none"}, "notes_on_the_results": {"notes": ["The conductivity would be 23% higher without four-phonon scattering, and 1% lower in the relaxation-time approximation.", "Our own correction for the longest sound waves, which phono3py's mesh samples poorly, gives 11% of the conductivity.", "The grains' walls are taken to scatter every phonon. The conductivity in grains includes 0.13 W/(m K) of tunnelling, which was calculated again with the walls' scattering added to the modes' widths. The values by axis within one grain include tunnelling.", "Tunnelling isn't calculated again for the mean values without four-phonon scattering and with one isotope of each element, but is held at 0.13 W/(m K).", "By the fitted force constants, the lowest optical mode at Γ is 74 cm⁻¹, with 63% of its kinetic energy on Se and 31% on Cu; and the lowest mode of the waves that double the cell, at q = (1/2, 0, 1/2), is 51 cm⁻¹, with 62% of its kinetic energy on Se, 16% on Cu and 15% on Ga. A mode can be low because its atoms are heavy, so these shares needn't show which atom is held most loosely.", "A separate calculation of its harmonic spectrum, by frozen waves, found no imaginary mode at its own wavevectors."]}, "run_times": {"this_property": ["Drawing of randomly displaced supercells: 2 s on 4 vCPUs (AMD EPYC).", "r²SCAN single point, 180 runs: from 16 s (21 atoms, 12 k-points) to 46 s (28 atoms, 12 k-points) on 4 vCPUs, summing to 95 min.", "r²SCAN single point, 30 runs: from 9 s to 20 s (both of those: 35 atoms, 12 k-points) on 16 vCPUs, summing to 7.5 min.", "r²SCAN DFPT permittivity and Born charges with their ground state (7 atoms, 5×5×5 k-mesh, further k-points of its own for the field's response): 24 s on 16 vCPUs (AMD EPYC).", "phono3py and FourPhonon, phonon Boltzmann transport with three-phonon scattering and randomly sampled four-phonon processes, after a fit of force constants to given forces (7 atoms, 1,694 three-phonon q-points): 6.1 min on 16 vCPUs (AMD EPYC).", "Together these used 10 vCPU-hours."]}}